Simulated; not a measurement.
{"material": "amorphous SiO₂/largely crystalline HfO₂ with an oxide layer of 50% Pm and 50% Sm, at 10.9×10¹⁴ cations/cm²", "family": "thinner and thicker dipole layers between amorphous silica and largely crystalline hafnia", "design": {"dopant": "Pm", "codopant": "Sm", "share": 50, "cations": 12}, "added_cations_1e14_per_cm2": {"Pm": 5.44, "Sm": 5.44}, "method": "Learned potentials made this structure. NEP89 quenched the two films, and PET-MAD relaxed them, and then, with every mass set to 25 u, melted the middle of the stack at 5000 K, held it at 3200 K for 4.5 ps, cooled it to 1400 K in 9 ps and then to 100 K, and relaxed it. r²SCAN in our DFT code at 500 eV (PAW, Γ point, dipole correction) then relaxed it for up to 12 steps, towards 0.12 eV/Å. Atoms tagged 0 stayed where the potentials put them, and those tagged 2 moved as one body. The undoped stacks' and crystalline oxides' values were calculated beforehand in our DFT code, with the same PAW files. A threshold shift is the vacuum step of a blank, which is the same stack with a layer of HfO₂, less this stack's. The learned potential is poor for open 4f shells, so it melted La in place of Pm, and only the DFT relaxation tells the two apart. There Pm is trivalent, with its 4f electrons held in the core, so their levels are left out of the gap. The learned potential is poor for open 4f shells, so it melted Y in place of Sm, and only the DFT relaxation tells the two apart. There Sm is trivalent, with its 4f electrons held in the core, so their levels are left out of the gap. The blank's layer has as many cations as this one. What HSE06 adds to the blank is taken from a blank with eight. No cell was tested for whether bonds still join the silica to the hafnia.", "check_against_measurements": "At this dose the method failed its check. With La, Al and Y, mean shifts from the blank were 0.37 V off, where predicting no shift gives 0.29, though the three came out in the measured order. From the stack with no layer, which wasn't the check's zero, they were 0.20 V off. The measured values were interpolated or scaled from other doses, and the other elements and quantities are unchecked at this one. No measured shift was compared for Pm. No measured shift was compared for Sm.", "limits": "There is no silicon channel, gate metal or fixed charge, and the layer was put at the interface by hand. The potentials have no explicit long-range electrostatics. PET-MAD's energies favour large dipoles more than r²SCAN's do, so it probably exaggerates differences between layers. The slab's free faces can set its gap. The melt's height is fixed by an assumed volume for each oxide, which the added thickness mostly repeats.", "note": "This is one small glass. Its step scatters from glass to glass by 0.6 to 1.2 V, depending on the layer, so only the mean of many is a prediction. A state's shares are as our DFT code divides it among the atoms, and another division would give other shares.", "caution": "Some of these results are doubtful; see the notes after them.", "zero_of_the_shifts": "The blank only adds HfO₂ to HfO₂, which should shift nothing, yet its vacuum step lies 0.41 ± 0.05 V from that of the stack with no layer, for an unknown cause. So the zero of these shifts is unsure by about that much, and those from the blank were mostly more negative than the measured ones.", "threshold_shift_of_all_cells_V": {"mean": -0.766, "standard_error": 0.071, "cells": 128, "mean_from_the_stack_with_no_layer": -0.356}, "r2SCAN": {"vacuum_step_hafnia_less_silica_eV": -0.686, "slab_gap_eV": 4.083, "highest_filled_state_shares": {"O": 0.95, "Si": 0.0, "Hf": 0.01, "Sm": 0.02, "Pm": 0.02}, "lowest_empty_state_shares": {"O": 0.59, "Si": 0.05, "Hf": 0.08, "Sm": 0.12, "Pm": 0.16}, "threshold_shift_V": -1.592, "largest_force_left_eV_per_angstrom": 0.361, "dopants": {"Pm": {"effective_coordination_number": 5.83, "oxygen_bond_angstrom": 2.373, "share_of_its_oxygens_on_Si": 0.33, "share_of_its_oxygens_on_Hf": 0.57}, "Sm": {"effective_coordination_number": 5.17, "oxygen_bond_angstrom": 2.346, "share_of_its_oxygens_on_Si": 0.4, "share_of_its_oxygens_on_Hf": 0.44}}, "Si_O_Si_bridges": 42, "oxygens_on_one_Si": 12, "O_O_bonds": 0}, "structure_from_the_learned_potentials": {"cell_angstrom": [10.5, 10.5, 31.0], "elements": "O O O Si O O Si O O Si Si Si O O Si Si O Si O Si O Si Si Si O O Si O Si O O O Si Si O O Si O O Si O O Si O O O O O O O O O O Si O Si Si O O Si O O O O O O O O Si O O O O Hf Hf O O O O O O O O Hf Hf O O Hf O O O Hf O O O O Hf Hf O O O O Hf O Hf O O O Hf O Hf Hf O O O O O Hf Hf Hf O O O Hf Hf O O Hf O Hf O O O Hf O Hf O O O O Hf O Hf O O Sm O Sm O O O O O O Sm O O Pm O Pm Sm O O O Pm O Pm Pm Sm O O Pm O Sm", "tags": "011011110011110001000010000011011101011110111101000011001110011110001010212112212221211212111111112222111222212212111221122122111222221121122211111111111111111111111111111111", "positions_angstrom": [[9.99, 1.163, 5.456], [6.973, 1.438, 10.826], [6.975, 7.664, 16.381], [6.334, 0.602, 7.246], [10.327, 8.405, 9.41], [9.228, 5.047, 11.811], [10.155, 10.317, 16.191], [0.944, 10.484, 10.666], [8.33, 4.993, 7.948], [7.31, 4.896, 9.212], [1.12, 2.852, 8.854], [4.69, 8.768, 10.009], [8.703, 10.107, 10.548], [2.163, 1.608, 9.059], [10.016, 8.405, 7.836], [2.273, 7.023, 7.066], [2.165, 5.665, 6.168], [7.612, 5.43, 11.913], [5.89, 4.426, 8.532], [10.462, 2.546, 6.245], [2.137, 4.033, 8.237], [7.879, 7.685, 6.022], [3.738, 4.831, 14.201], [8.198, 4.75, 6.331], [9.816, 9.944, 7.335], [5.176, 10.099, 6.694], [4.969, 8.501, 6.916], [7.59, 0.715, 6.227], [9.41, 3.539, 11.06], [7.128, 5.966, 10.407], [8.616, 7.689, 7.46], [6.867, 4.028, 12.293], [3.519, 3.338, 11.517], [10.19, 9.421, 10.673], [2.608, 6.528, 8.591], [8.137, 3.653, 9.995], [9.007, 10.452, 6.01], [3.571, 3.592, 13.13], [3.122, 4.716, 10.689], [7.184, 10.484, 10.199], [4.296, 7.287, 10.588], [3.49, 7.952, 6.471], [2.665, 7.43, 12.874], [10.202, 8.674, 12.049], [0.311, 3.377, 10.18], [9.267, 2.428, 12.22], [8.546, 9.016, 5.259], [9.489, 9.89, 14.743], [6.987, 0.029, 8.61], [0.841, 7.789, 7.115], [8.214, 6.169, 5.488], [1.482, 3.083, 5.884], [3.714, 8.68, 13.114], [6.342, 2.551, 11.822], [6.249, 7.796, 6.178], [5.566, 3.624, 7.133], [2.988, 6.327, 10.218], [7.327, 6.542, 13.033], [4.983, 2.913, 11.022], [2.477, 4.132, 6.652], [10.492, 2.224, 7.828], [1.688, 1.994, 18.269], [6.026, 9.413, 10.726], [3.53, 9.978, 10.153], [1.452, 7.447, 13.922], [5.664, 2.043, 7.446], [4.088, 3.887, 6.505], [4.992, 8.235, 8.504], [2.377, 0.657, 10.349], [6.736, 4.058, 6.084], [2.036, 6.997, 11.391], [9.41, 3.754, 5.901], [3.498, 0.399, 23.728], [9.044, 0.421, 21.547], [2.085, 5.656, 24.212], [4.77, 5.759, 21.793], [2.274, 5.714, 22.1], [8.706, 2.157, 25.692], [8.708, 9.153, 25.693], [4.987, 7.392, 19.941], [0.97, 0.406, 23.927], [6.221, 3.907, 23.928], [0.648, 9.157, 25.739], [6.238, 5.586, 20.4], [10.002, 0.405, 25.319], [9.894, 6.68, 15.822], [7.51, 7.39, 20.087], [2.086, 9.156, 24.213], [7.453, 1.315, 15.84], [8.707, 5.657, 25.694], [7.606, 2.163, 22.058], [9.077, 3.904, 21.54], [10.147, 0.774, 19.767], [8.212, 4.12, 16.92], [7.566, 5.634, 22.064], [7.553, 9.143, 22.084], [3.485, 7.396, 21.498], [6.455, 2.188, 20.322], [8.749, 7.4, 23.735], [3.456, 9.153, 25.686], [8.75, 0.401, 23.736], [0.648, 2.157, 25.74], [8.872, 7.375, 21.61], [4.783, 9.094, 21.715], [0.939, 5.56, 19.671], [6.222, 0.408, 23.927], [3.497, 3.903, 23.729], [0.969, 3.906, 23.924], [4.75, 7.406, 25.314], [10.2, 2.173, 21.852], [7.338, 9.157, 24.22], [2.084, 2.157, 24.212], [9.964, 9.05, 21.289], [5.896, 2.156, 25.741], [2.274, 3.975, 20.116], [7.652, 3.937, 20.092], [10.387, 1.464, 16.021], [4.749, 0.405, 25.313], [10.002, 3.905, 25.318], [1.159, 2.155, 20.21], [6.346, 2.156, 18.315], [0.971, 7.405, 23.926], [6.223, 7.407, 23.929], [3.49, 4.114, 21.667], [4.75, 3.905, 25.313], [5.896, 5.655, 25.741], [7.588, 0.38, 20.137], [6.899, 9.904, 16.404], [6.1, 5.467, 18.272], [7.336, 2.157, 24.219], [3.455, 2.154, 25.683], [3.456, 5.657, 25.684], [0.649, 5.655, 25.739], [10.002, 7.405, 25.318], [2.285, 9.065, 22.104], [6.304, 9.17, 20.386], [3.499, 7.401, 23.728], [5.1, 3.66, 20.533], [4.924, 0.047, 16.168], [8.747, 3.904, 23.736], [7.337, 5.656, 24.221], [5.896, 9.158, 25.74], [3.459, 0.171, 21.653], [4.033, 7.445, 16.001], [4.992, 0.776, 20.431], [5.566, 7.293, 14.372], [6.004, 9.442, 18.317], [8.554, 6.243, 17.408], [8.908, 10.091, 17.287], [0.911, 9.449, 16.759], [6.503, 9.412, 14.391], [5.184, 4.924, 14.944], [2.752, 1.836, 11.478], [6.291, 1.707, 13.216], [5.218, 7.406, 17.748], [2.585, 2.132, 21.971], [10.11, 6.942, 18.871], [4.65, 0.191, 13.963], [10.075, 5.734, 21.366], [8.872, 2.13, 17.897], [8.483, 1.254, 13.945], [2.442, 4.845, 15.138], [2.356, 0.274, 19.997], [3.755, 6.204, 13.276], [4.012, 1.006, 18.098], [3.923, 2.815, 16.736], [9.475, 7.616, 13.792], [0.641, 9.159, 19.256], [1.8, 3.312, 16.622], [1.339, 5.106, 17.733], [10.243, 3.674, 19.74], [1.665, 6.984, 16.223], [2.195, 7.218, 19.859], [6.0, 3.757, 16.764]]}, "structure_after_r2SCAN": {"cell_angstrom": [10.5, 10.5, 31.0], "elements": "O O O Si O O Si O O Si Si Si O O Si Si O Si O Si O Si Si Si O O Si O Si O O O Si Si O O Si O O Si O O Si O O O O O O O O O O Si O Si Si O O Si O O O O O O O O Si O O O O Hf Hf O O O O O O O O Hf Hf O O Hf O O O Hf O O O O Hf Hf O O O O Hf O Hf O O O Hf O Hf Hf O O O O O Hf Hf Hf O O O Hf Hf O O Hf O Hf O O O Hf O Hf O O O O Hf O Hf O O Sm O Sm O O O O O O Sm O O Pm O Pm Sm O O O Pm O Pm Pm Sm O O Pm O Sm", "tags": "011011110011110001000010000011011101011110111101000011001110011110001010212112212221211212111111112222111222212212111221122122111222221121122211111111111111111111111111111111", "positions_angstrom": [[9.99, 1.163, 5.456], [6.886, 1.292, 11.086], [6.938, 7.463, 15.802], [6.334, 0.602, 7.246], [10.255, 8.39, 9.431], [9.238, 4.964, 11.779], [10.111, 9.863, 16.14], [0.936, 10.433, 10.612], [8.33, 4.993, 7.948], [7.31, 4.896, 9.212], [1.126, 2.842, 8.84], [4.656, 8.734, 10.001], [8.675, 10.176, 10.5], [2.152, 1.574, 8.995], [10.016, 8.405, 7.836], [2.273, 7.023, 7.066], [2.165, 5.665, 6.168], [7.638, 5.386, 11.854], [5.89, 4.426, 8.532], [10.462, 2.546, 6.245], [2.137, 4.033, 8.237], [7.879, 7.685, 6.022], [3.688, 4.791, 14.063], [8.198, 4.75, 6.331], [9.816, 9.944, 7.335], [5.176, 10.099, 6.694], [4.969, 8.501, 6.916], [7.59, 0.715, 6.227], [9.394, 3.452, 11.019], [7.164, 5.983, 10.375], [8.616, 7.689, 7.46], [6.824, 4.038, 12.236], [3.493, 3.309, 11.405], [10.136, 9.431, 10.685], [2.608, 6.528, 8.591], [8.1, 3.608, 9.966], [9.007, 10.452, 6.01], [3.532, 3.553, 12.993], [3.089, 4.701, 10.612], [7.127, 10.456, 10.204], [4.275, 7.255, 10.587], [3.49, 7.952, 6.471], [2.531, 7.402, 12.807], [10.0, 8.87, 12.146], [0.315, 3.361, 10.155], [9.253, 2.295, 12.102], [8.546, 9.016, 5.259], [9.348, 9.431, 14.738], [6.987, 0.029, 8.61], [0.841, 7.789, 7.115], [8.214, 6.169, 5.488], [1.482, 3.083, 5.884], [3.519, 8.696, 13.01], [6.22, 2.574, 11.875], [6.249, 7.796, 6.178], [5.566, 3.624, 7.133], [2.953, 6.313, 10.201], [7.394, 6.526, 12.932], [4.97, 2.903, 10.905], [2.477, 4.132, 6.652], [10.492, 2.224, 7.828], [2.118, 1.616, 17.876], [6.01, 9.346, 10.698], [3.512, 9.947, 10.079], [1.312, 7.267, 13.83], [5.664, 2.043, 7.446], [4.088, 3.887, 6.505], [4.992, 8.235, 8.504], [2.358, 0.617, 10.286], [6.736, 4.058, 6.084], [1.942, 7.017, 11.288], [9.41, 3.754, 5.901], [3.548, -0.179, 23.177], [9.137, -0.137, 21.042], [2.136, 5.077, 23.662], [4.838, 5.191, 21.302], [2.329, 5.175, 21.514], [8.756, 1.579, 25.142], [8.758, 8.575, 25.143], [5.086, 6.816, 19.485], [1.021, -0.172, 23.377], [6.272, 3.329, 23.377], [0.699, 8.578, 25.189], [6.289, 5.008, 19.867], [10.052, -0.173, 24.769], [9.833, 6.386, 15.657], [7.563, 6.819, 19.47], [2.137, 8.577, 23.662], [7.534, 1.02, 15.493], [8.757, 5.079, 25.144], [7.652, 1.633, 21.55], [9.138, 3.281, 21.051], [10.329, 0.195, 19.305], [8.363, 3.594, 16.496], [7.634, 5.07, 21.469], [7.635, 8.532, 21.528], [3.597, 6.832, 20.967], [6.511, 1.625, 19.812], [8.8, 6.822, 23.184], [3.507, 8.575, 25.135], [8.8, -0.177, 23.186], [0.698, 1.578, 25.19], [9.012, 6.767, 20.934], [4.852, 8.538, 21.217], [1.046, 5.015, 19.403], [6.273, -0.17, 23.376], [3.547, 3.325, 23.179], [1.019, 3.327, 23.374], [4.8, 6.827, 24.764], [10.285, 1.599, 21.39], [7.388, 8.579, 23.67], [2.135, 1.579, 23.662], [10.054, 8.534, 20.934], [5.946, 1.578, 25.19], [2.374, 3.456, 19.63], [7.771, 3.311, 19.501], [10.52, 0.963, 16.022], [4.8, -0.173, 24.762], [10.052, 3.327, 24.768], [1.287, 1.594, 19.696], [6.27, 1.626, 17.793], [1.022, 6.827, 23.376], [6.273, 6.829, 23.379], [3.593, 3.555, 21.149], [4.8, 3.327, 24.763], [5.947, 5.077, 25.191], [7.678, -0.12, 19.652], [6.997, 9.533, 16.06], [6.237, 4.911, 17.76], [7.387, 1.579, 23.669], [3.505, 1.576, 25.132], [3.507, 5.079, 25.134], [0.7, 5.076, 25.188], [10.052, 6.827, 24.768], [2.326, 8.494, 21.497], [6.391, 8.603, 19.895], [3.549, 6.823, 23.177], [5.192, 3.121, 20.035], [4.956, -0.661, 15.845], [8.797, 3.326, 23.186], [7.387, 5.078, 23.671], [5.946, 8.58, 25.19], [3.549, -0.395, 21.115], [3.776, 7.146, 15.696], [5.063, 0.258, 19.963], [5.465, 7.393, 13.961], [6.056, 8.969, 17.924], [8.63, 5.654, 17.27], [8.806, 9.78, 17.148], [0.792, 8.9, 16.704], [6.569, 9.51, 13.872], [5.145, 4.864, 14.75], [2.742, 1.799, 11.391], [6.035, 1.907, 13.337], [5.234, 6.878, 17.226], [2.649, 1.554, 21.423], [10.104, 6.515, 19.0], [4.484, 0.285, 13.964], [10.18, 5.033, 21.054], [8.833, 1.696, 17.582], [8.288, 0.606, 13.42], [2.415, 4.627, 15.017], [2.534, -0.32, 19.404], [3.608, 6.142, 13.104], [4.148, 0.481, 17.635], [3.921, 1.889, 15.682], [9.479, 7.364, 13.71], [0.879, 8.593, 19.103], [1.699, 2.798, 16.17], [1.093, 4.701, 17.413], [10.342, 3.067, 19.252], [1.586, 6.608, 16.08], [2.343, 6.667, 19.273], [6.194, 3.093, 15.916]]}, "notes_on_the_results": {"known_limit": "Where our DFT code holds a lanthanide's 4f shell in the core, it uses pslibrary's PAW files with an added f projector. That projector was set by agreement with VASP, so a repeat in VASP isn't wholly independent. "}, "run_times": ["melt and quench of 2 cells with the learned potential PET-MAD, 64 runs (174 atoms): 3,325 to 5,804 s each on 4 vCPUs (AMD EPYC, Intel Xeon).", "r²SCAN relaxation in our DFT code, 128 runs (174 atoms): 193 to 1,130 s each on 16 vCPUs (AMD EPYC, Intel Xeon).", "HSE06 single point in our DFT code, 4 runs (174 atoms): 570 to 1,102 s each on 16 vCPUs (AMD EPYC, Intel Xeon)."]}